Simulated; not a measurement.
{"formula": "TlCePdSe3", "space_group": "P2_1/m", "property": "electric field gradients and quadrupole couplings", "method": {"name": "r²SCAN+rVV10", "program": "dft", "known_error": "In our tests on 74 crystals, 83 quadrupole couplings of various elements lay typically 10% from the measured ones, and within 25% four times in five, though small ones can be far off."}, "notes": ["The gradients are for atoms at rest. Vzz is the tensor's principal value of largest size. A site's number counts its element's sites in the structure's order.", "Spin–orbit coupling is left out, which can move the gradients at and beside Tl and Ce. In our tests it moved some heavy elements' by next to nothing, and Bi's in Bi₂Se₃ by over half.", "We haven't compared a gradient at Tl with measurement, so the known error doesn't cover it.", "The remaining notes are on the crystal's structure and ground state.", "r²SCAN leaves the 4f electron of trivalent Ce at the Fermi level, which can make an insulator a metal. A partly filled 4f shell has several states in r²SCAN, and a calculation can end in one that is up to 0.1 eV per atom above the lowest."], "caution": "Some of these results are doubtful; see the notes after them.", "structure": {"cell": {"a": 8.744, "b": 4.245, "c": 9.301, "beta": 106.25}, "sites": [["Tl", "2e", 0.1949, 0.25, 0.2307], ["Ce", "2e", 0.6863, 0.25, 0.1618], ["Pd", "2e", 0.0932, 0.25, 0.5716], ["Se", "2e", 0.1103, 0.25, 0.8671], ["Se", "2e", 0.5421, 0.25, 0.839], ["Se", "2e", 0.7876, 0.25, 0.4802]], "relaxed_in": "r²SCAN+rVV10", "starting_structure": "a calculated one from the Alexandria database"}, "values": {"sites": {"Tl": {"Vzz_1e21_V_per_m2": -3.66, "asymmetry": 0.21}, "Ce": {"Vzz_1e21_V_per_m2": null}, "Pd": {"Vzz_1e21_V_per_m2": null}, "Se1": {"Vzz_1e21_V_per_m2": 11.8, "asymmetry": 0.22, "Vzz_axis": "towards a neighbouring Pd"}, "Se2": {"Vzz_1e21_V_per_m2": 3.25, "asymmetry": 0.63, "Vzz_axis": "at 49° to its shortest bond (to Ce)"}, "Se3": {"Vzz_1e21_V_per_m2": -23.6, "asymmetry": 0.15, "Vzz_axis": "at 75° to its shortest bond (to Pd)"}}}, "ground_state": {"method": "r²SCAN+rVV10", "program": "dft", "energy_above_hull_meV_per_atom": 102, "magnetic_order": "none"}, "notes_on_the_results": {"notes": ["In 10²¹ V/m², Vzz comes out as +6.88 (asymmetry 0.13) at Ce. That isn't given as a value, since the f shell may be partly filled, and this calculation can't be relied on for which of its orbitals are filled.", "In 10²¹ V/m², Vzz comes out as +9.45 (asymmetry 0.91) at Pd. That isn't given as a value, since it's what is left of large parts that cancel, on which our codes have disagreed.", "By Löwdin's projections, Se1's p orbital along the axis of Vzz holds 1.46 electrons, and the two across it 1.51 each on average; Se2's p orbital along the axis of Vzz holds 1.48 electrons, and the two across it 1.52 each on average; Se3's p orbital along the axis of Vzz holds 1.56 electrons, and the two across it 1.41 each on average. These counts move charge from anions to cations, so they compare only between sites with like neighbours, and to about 0.03 electron. In our tests an imbalance of under 0.2 electron followed the gradient poorly.", "At Tl, a coarser mesh of k-points may change the gradient by up to a quarter, or by 0.04 × 10²¹ V/m² where it is small.", "Where the asymmetry is near 1, Vzz's sign and axis say little."]}, "run_times": {"this_property": ["r²SCAN+rVV10 single point with electric field gradients, 2 runs (12 atoms): 81 s (294 k-points) and 1.9 min (560 k-points) on 16 vCPUs (Intel Xeon).", "r²SCAN+rVV10 single point (12 atoms, 294 k-points): 25 s on 16 vCPUs (AMD EPYC).", "Together these used 59 vCPU-minutes."]}}